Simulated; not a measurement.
{"formula": "BiMg2O2(PO4)", "space_group": "Pnma", "property": "point defect", "of": {"defect": "F on O's site", "site": ["O", "8d", 0.0045, 0.5019, 0.8281]}, "method": {"name": "r²SCAN supercell at one k-point, searched from several starting structures in PBEsol, corrected for its size, and set against HSE06's band edges", "program": "VASP 6.6.1, with our DFT code for the band edges and the permittivity, and pydefect 0.10.1 for the correction"}, "notes": ["Only the nearest neighbours are listed, so longer bonds may be left out. In such a compound of Bi, HSE06's gap may be too wide as well as too narrow, and the levels' depths err with it. The edges' error also passes into the formation energies of charged states, and of those with a shallow or localised carrier.", "The remaining notes are on the crystal's structure and ground state.", "With spin–orbit coupling a gap in r²SCAN is usually too narrow, so it needn't be nearer the real one than the gap without."], "caution": "The crystal's structure or ground state is in some doubt; see the notes after the results.", "structure": {"cell": {"a": 11.901, "b": 5.286, "c": 7.808}, "sites": [["Bi", "4c", 0.0971, 0.25, 0.0088], ["Mg", "4c", 0.4011, 0.25, 0.1906], ["Mg", "4c", 0.4058, 0.25, 0.7984], ["P", "4c", 0.1983, 0.25, 0.4823], ["O", "4c", 0.2551, 0.25, 0.3068], ["O", "4c", 0.284, 0.25, 0.6274], ["O", "8d", 0.0045, 0.5019, 0.8281], ["O", "8d", 0.1245, 0.0077, 0.4946]], "relaxed_in": "r²SCAN", "starting_structure": "a calculated one from the Materials Project"}, "values": {"host_band_gap_eV": 5.08, "stable_charges": [1, -1], "transition_levels": [{"charges": "+1/-1", "above_valence_band_eV": 3.89, "below_conduction_band_eV": 1.19}], "formation_energy_with_fermi_level_at_valence_band_top_eV": {"+1": -2.12, "0": 2.0, "-1": 5.66}, "formation_energy_with_fermi_level_in_mid_gap_eV": 0.42, "growth_for_these_energies": {"favours_the_defect": "most", "chemical_potentials_from_elements_at_0_K_eV": {"F": -3.85, "O": -2.14}, "in_equilibrium_with": ["elemental Bi", "solid MgF₂ from the Materials Project", "solid Bi₂₄O₃₃(PO₄)₂ (structure by analogy)", "solid Mg₂(PO₄)F from the Materials Project"]}, "capture_of_a_carrier": {"charge_before": -1, "captures": "hole", "zero_phonon_line_eV": 3.66, "relaxation_energy_eV": 1.41, "mean_phonon_energy_meV": 39, "huang_rhys_factor": null, "classical_barrier_to_nonradiative_capture_eV": 0.9, "emission_peak_if_radiative_eV": 2.25, "emission_width_at_300_K_eV": 0.69}}, "ground_state": {"method": "r²SCAN", "program": "our DFT code", "energy_above_hull_meV_per_atom": 0, "magnetic_order": "none"}, "notes_on_the_results": {"notes": ["Charges from +1 to −1 were calculated, in a supercell of 80 atoms whose images lie 9.4 Å apart. There, at one mean-value k-point, away from Γ, VASP relaxed 14 defect structures with PBEsol, and then, with r²SCAN, the best at each charge that the defect held. A relaxation stops, often at its first step in the second functional, once it is predicted to gain under 4 meV more in the first or 8 meV in the second, and that gain is counted. One that runs out of steps may have up to 50 meV left. The size correction (after Kumagai and Oba) uses a static permittivity of 7.6 to 16.2 by axis. Of three sites it is on the one that is lowest at a charge of +1, by 1.19 and 1.44 eV in PBEsol. Its other charges were started only there, and on another site its levels may differ. Of the four sites that O has, only three were calculated.", "Aligned by the mean electrostatic potential, HSE06's valence-band top lies 0.57 eV below r²SCAN's, and its conduction-band bottom 0.22 eV above r²SCAN's, whose gap is 4.29 eV with the supercell's settings. These values leave out spin–orbit coupling, which narrows the ground state's gap by 0.45 eV. Unless it is said below, a deep level stays put while those edges move, so its depth changes by that edge's shift.", "The level (+1/−1) takes more than one electron at once (negative U), and there the charge 0 lies 0.23 eV higher.", "At a charge of +1, it has 2 Mg at 2.01 Å and 1 Bi at 2.47 Å, where O had 2 Mg at 2.03 Å and 2 Bi at 2.19 to 2.23 Å (of which 1 Bi is now 2.56 Å away). At a charge of −1, it has 2 Mg at 1.91 Å, where O had 2 Mg at 2.03 Å and 2 Bi at 2.19 to 2.23 Å (of which 2 Bi are now 2.80 to 2.93 Å away), and lies 0.9 Å off the site.", "At a charge of −1 the defect can capture a hole from the valence-band top, which frees 3.66 eV. The atoms then move, by 11.0 amu^½ Å in mass-weighted distance, and give 1.41 eV to phonons, so the emission peaks at 2.25 eV. Of that relaxation, 0.40 eV is the correction for the cell's size, mostly for the ions' polarisation beyond it. The motion and its forces are only those within the cell. By the forces that set off that motion, the phonons' mean energy is 39 meV, and so the Huang–Rhys factor is 36. That makes the band 0.55 eV wide at half its height in the cold, and 0.69 eV at 300 K. The two states' parabolas cross 0.90 eV up, which is the classical barrier to capture without light. Any error in HSE06's gap passes into these energies. This capture is at the level (0/−1), 3.66 eV above the valence-band top and 1.42 eV below the conduction-band bottom. That isn't among the levels above, since the state at a charge of 0 misses being stable by 0.23 eV where it comes nearest. In that state, with one unpaired electron and 70% of the atoms' spin on one Bi, it has 2 Mg at 1.96 to 2.01 Å and 1 Bi at 2.40 Å, where O had 2 Mg at 2.03 Å and 2 Bi at 2.19 to 2.23 Å (of which 1 Bi is now 2.85 Å away), and lies 0.5 Å off the site. Stiff modes rule the phonons' mean energy, and far softer ones the atoms' motion, so that Huang–Rhys factor can't be trusted. The hole is taken from its band's edge, though by this method it first traps itself in this crystal, by 0.78 eV, which would lower the zero-phonon line by as much. In our tests in GaN, this method's emission peaks were 0.15 to 0.9 eV too low.", "F₂ and O₂ are taken as no richer than at 1000 K and 1 bar, and all else is at 0 K. With the Fermi level less than 2.12 eV above the valence-band top its energy is below zero, so it would form until it had pushed the Fermi level back.", "The remaining notes are on the crystal's structure and ground state.", "The ground state's band edges weren't searched for again with spin–orbit coupling, so its gap with that may be too wide.", "Without spin–orbit coupling, a wide gap in r²SCAN of an oxide of Bi is typically within about 10% of the measured edge of absorption."], "on_the_method": {"known_error": "Twenty donors' levels were 0.15 eV from measured ones on average, but the seven deeper than 0.1 eV were 0.4 off and the worst 1.4; formation energies were 0.5 eV off for Schottky and Frenkel pairs, nearly all in halides, and a like calculation of neutral oxygen vacancies was 0.8 eV off."}}, "run_times": {"this_property": ["Our DFT code, r²SCAN single point (40 atoms, 24 k-points): 18 s on 4 vCPUs (AMD EPYC).", "Our DFT code, HSE06 single point with band energies (40 atoms, 18 k-points, bands at 3 k-points): 3.0 min on 16 vCPUs (AMD EPYC).", "Our DFT code, r²SCAN single point with band energies (40 atoms, 54 k-points, bands at 4 k-points): 22 s on 16 vCPUs (Intel Xeon).", "Our DFT code, r²SCAN DFPT Γ-point phonons, permittivity and Born charges with their ground state (40 atoms, 24 k-points, further k-points of its own for the field's response): 3.3 min on 16 vCPUs (AMD EPYC).", "pydefect, finite-size charge corrections, 14 runs: 2 to 3 s each on 4 vCPUs, summing to 38 s.", "Its runs, timed or not, include those on the perfect crystal, and any on an element, but not those behind its hull of competing phases."]}}